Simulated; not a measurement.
{"formula": "Ba2Au", "space_group": "Fm-3m", "property": "orbital make-up of the electronic states", "method": {"name": "r²SCAN, with Löwdin's projections of the states", "program": "our DFT code", "known_error": "In our tests on 61 crystals, our DFT code and VASP agreed within 0.05 eV on a centre and 1 point on a share nine times in ten, but another choice of orbitals often changes a share by 10 to 60% of itself, and typically moves a centre by 0.1 eV, or by 0.3 for an early metal's d and 0.7 for a metal's p."}, "notes": ["Our DFT code projects the states on free atoms' orbitals, made orthogonal by Löwdin's method, and our own script averages over energy, so counts and shares are approximate.", "A shell's centre is the mean energy of the middle 80% of its filled states, over all its element's atoms, and its marks are the means around their 10% and 90% points. Its count includes its share of the bonds, so a formally empty shell has one too.", "Energies are from the Fermi level, and states are counted down to −12 eV, or −17 for Ba 5p. A shell may have gaps between its marks, so its centre is a mean and needn't be a level. Weight in a distant band can pull a mark far out, and the centre too.", "Densities of states are of both spins, and are converged to about 5%, except beside narrow peaks and in dips. Those at the Fermi level are averaged over about 0.1 eV, so beside a steep edge they take in its tail.", "The rest of the states lies in shells that aren't named, such as most elements' outer s, or in no orbital, as between the atoms. Most metals' empty p shells aren't projected on, so their neighbours' counts and shares take in part of that weight.", "The empty d shell of Ba is projected on for the shares, and not for the counts.", "The d shell of Ba is wide enough to take in part of the neighbours' states, so its weight at the Fermi level can be too high.", "These states are calculated without spin–orbit coupling, which would split Au 5d and Ba 5p."], "values": {"filled_shells": {"Ba 5p": {"electrons_per_atom": 6.0, "centre_eV": -14.72, "lower_mark_eV": -15.1, "upper_mark_eV": -14.4}, "Au 5d": {"electrons_per_atom": 9.8, "centre_eV": -4.84, "lower_mark_eV": -4.9, "upper_mark_eV": -4.8}}, "states_at_the_fermi_level_per_eV_per_atom": 1.2, "mean_states_per_eV_per_atom_in_ranges_from_the_fermi_level": {"−1.5 to 0 eV": 0.66, "−0.3 to 0 eV": 0.74, "0 to 0.3 eV": 1.65, "0 to 1.5 eV": 1.37}, "shares_at_the_fermi_level_percent": {"Ba 5d": 75, "Au 5d": 1, "the rest": 24}, "states_at_the_fermi_level_per_eV_per_atom_of_its_element": {"Ba 5d": 1.34, "Au 5d": 0.045}}, "structure": {"cell": {"a": 7.931}, "sites": [["Ba", "8c", 0.25, 0.25, 0.25], ["Au", "4a", 0, 0, 0]], "relaxed_in": "r²SCAN", "starting_structure": "a calculated one from the Open Quantum Materials Database"}, "ground_state": {"method": "r²SCAN", "program": "our DFT code", "energy_above_hull_meV_per_atom": 38, "magnetic_order": "none"}, "notes_on_the_results": {"notes": ["Within 1.5 eV of the Fermi level the density of states, per eV and atom and averaged over about 0.1 eV, is highest (1.86) at +0.90 eV. It stays above half of that from +0.68 to +1.43 eV. Within 1.5 eV of the Fermi level it is lowest (0.23) at the lower end of that range.", "The remaining notes are on the crystal's structure and ground state.", "The crystal lies 38 meV per atom above another structure of this formula, one from Alexandria in space group Fd-3m."]}, "run_times": {"this_property": ["Our DFT code, r²SCAN single point with density of states, 2 runs (3 atoms, 8×8×8 k-mesh, 14×14×14 k-mesh for the density of states): 20 to 22 s each on 4 vCPUs (Intel Xeon).", "Of these, the runs added for the analysis of the shells (methods run: r²SCAN) used 88 vCPU-seconds.", "Of these, the runs added for the analysis of the Fermi level (methods run: r²SCAN) used 80 vCPU-seconds.", "A calculation may also rest on runs that weren't added for it."]}}